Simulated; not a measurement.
{"formula": "YMg4", "space_group": "I4/m", "property": "electric field gradients and quadrupole couplings", "method": {"name": "r²SCAN", "program": "dft", "known_error": "In our tests on 74 crystals, 83 quadrupole couplings of various elements lay typically 10% from the measured ones, and within 25% four times in five, though small ones can be far off."}, "notes": ["The gradients are for atoms at rest. Vzz is the tensor's principal value of largest size. A coupling is the size of eQVzz/h, for the isotope's tabulated quadrupole moment Q (Stone, IAEA, INDC(NDS)-0833, 2021)."], "caution": "Some of these results are doubtful; see the notes after them.", "values": {"sites": {"Y": {"Vzz_1e21_V_per_m2": -2.09, "asymmetry": 0.0}, "Mg": {"Vzz_1e21_V_per_m2": 0.33, "asymmetry": 0.56, "Vzz_axis": "at right angles to c", "isotope": "25Mg", "quadrupole_coupling_size_MHz": 1.57, "highest_NQR_line_MHz": 0.448}}}, "structure": {"cell": {"a": 7.026, "c": 4.99}, "sites": [["Y", "2a", 0, 0, 0], ["Mg", "8h", 0.1981, 0.432, 0]], "relaxed_in": "r²SCAN", "starting_structure": "a calculated one from the Alexandria database"}, "ground_state": {"method": "r²SCAN", "program": "dft", "energy_above_hull_meV_per_atom": 69, "magnetic_order": "none"}, "notes_on_the_results": {"notes": ["At Y, a coarser mesh of k-points may change the gradient by up to a quarter, or by 0.04 × 10²¹ V/m² where it is small."]}, "run_times": {"this_property": ["r²SCAN single point with electric field gradients, 2 runs (5 atoms): 5 s (4,000 k-points) and 6 s (2,048 k-points) on 16 vCPUs (AMD EPYC)."]}}